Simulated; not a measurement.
{"subject": "Diffusion of Na along the coincidence interface of Cu(111) with Ta-terminated WC-type TaN(0001)", "series": ["Solutes and the host's own atoms diffusing along the coincidence interface of Cu(111) with Ta-terminated WC-type TaN(0001), in which the moving element changes", "Diffusion of Na along interfaces of Cu (fcc), in which the liner or cap changes"], "method": "Plane-wave PAW r²SCAN, at a cutoff of 510 eV, with no spin–orbit coupling, zero-point energy, tunnelling or entropy. The periodic cell has 147 sites and one defect, 8.8 Å from its images. Its size is fixed, as are the atoms at its second interface, 14.7 Å away through the Cu and 11.0 Å on the other side. The perfect crystal's cell has 108 sites, and meshes that are about as dense. A learned potential proposed the defect's forms and the hops between them, some of several atoms at once, from 4.5 Å into the Cu, where heights are negative, to 1.0 Å beyond the interface. The guest wasn't tried on the sites of the TaN or inside that, where it may lie lower. An optimiser of ours then relaxed on r²SCAN's forces the forms that might be lowest, and the forms and saddles of the lowest routes, aiming at 0.03 eV/Å, on 6 k-points and with a Gaussian smearing of 0.25 eV. Those runs had no spin. It passed by those of the host's hops that the potential, corrected by the case's DFT results, put about 0.3 eV or more under their route's top. For some lesser hop it found only a path that stays under the route's top, and no saddle. Hops in which atoms pass from site to site in a ring round the cell were left out. Each relaxed hop was traced from end to end, in steps that move no atom by more than about 1 Å, so a short one may have no points but its ends and its top. No frequencies were calculated. Each energy is a single point on 33 k-points, with a search for lower electronic states, extrapolated from a smearing of 0.15 eV. There the program solves a few k-points and interpolates to the rest, and the search's trials take a coarser mesh. The other methods are such single points on r²SCAN's deciding structures, on 33 k-points, scaled to their own volume of Cu: PBEsol (480 eV, lengths × 0.9964) and RPBE (480 eV, lengths × 1.0269). Lengths, charges and moments are r²SCAN's. A route is a chain of hops that carries Na on without end, at least partly along the named direction, and its migration barrier is its highest point over that defect's lowest form. A guest and its vacancy or extra atom travel together, within about half the cell's width, so routes on which they part are left out. Each activation energy counts from the lowest state in its own cell, so where the interface binds the mover it can have a higher one than the crystal and still carry more. An activation energy adds the cost of forming that defect from the lowest state of Na in the same cell, with the host's atoms taken from or given to the perfect crystal.", "known_errors": "In random cases without a gap, a second search, twice as hard and on another potential, changed the easiest direction's value by 0.03 eV on average (2% of the mean value), and by over 0.1 eV in 4 of 32, and the other direction's by 0.02 eV on average (1% of the mean value), and by over 0.1 eV in 3 of 32. In tests, mostly of metals' grain boundaries, a new search in a cell of about twice the area changed the easiest direction's value by 0.15 eV on average (8% of the mean value), and by over 0.1 eV in 7 of 12, and the other direction's by 0.13 eV on average (6% of the mean value), and by over 0.1 eV in 3 of 11. One ordered boundary or interface at 0 K isn't a real one, which is more disordered and has many routes.", "lab_check": "This sort missed its lab check, of activation energies along wires' interfaces. Differences between liners or caps were off by 0.39 eV, or 128% of their measured size. Real liners and caps are often amorphous, and ours are crystals.", "clean_interface": {"method": "r²SCAN", "surface_cells_of_wire_and_partner": [4, 3], "angle_between_their_shortest_lattice_vectors_deg": 30.0, "wire_strain_percent": 0, "partner_principal_strains_percent": [-0.6, -0.6], "wire_thickness_A": 14.7, "partner_thickness_A": 11.0, "wire_atoms_in_a_full_layer": 12, "wire_atoms_added_at_the_interface": 0, "wires_outer_layers": [{"atoms": 12, "spacing_from_the_partners_first_layer_A": 2.31}], "pairs_across_the_interface": {"Cu-N": {"shortest_A": 3.84}, "Cu-Ta": {"shortest_A": 2.54, "within_3.62_A": {"pairs_per_nm2": 54.2, "mean_A": 2.9}}}, "work_of_separation_J_m2": 3.86, "work_of_parting_one_layer_within_the_wire_J_m2": 3.1, "found_by": "learned potentials' searches over translations and the number of the wire's atoms, with the lowest forms relaxed in r²SCAN. The orientation and termination were chosen, and the interface was kept sharp."}, "in_the_perfect_crystal": [{"defect": "Na on a site", "searched": {"PET-MAD": {"starts": 5, "forms": 1}, "r²SCAN": {"forms": 1}}, "forms": [{"form": "A", "Na": {"neighbours_A": {"Cu": [2.61, 2.61, 2.61, 2.61, 2.61, 2.61, 2.61, 2.61, 2.61, 2.61, 2.61, 2.61]}, "next_atom_beyond_those_A": 3.55, "Voronoi_volume_A3": 12.5, "from_the_nearest_Cu_site_A": 0.0, "Bader_charge_e": 0.74}, "over_the_lowest_form_eV": {"r²SCAN": 0.0}}], "lowest_form_over_the_lowest_state_of_Na_here_eV": {"r²SCAN": 0.0, "PBEsol": 0.0, "RPBE": 0.0}}, {"defect": "Na in place of Cu, with one Cu vacancy", "searched": {"PET-MAD": {"starts": 20, "forms": 6, "paths": 8}, "r²SCAN": {"forms": 2, "paths": 2}}, "forms": [{"form": "A", "Na": {"neighbours_A": {"Cu": [2.51, 2.52, 2.52, 2.52, 2.63, 2.63, 2.79, 2.8, 2.8, 2.8, 2.95, 3.2, 3.21]}, "next_atom_beyond_those_A": 3.61, "Voronoi_volume_A3": 14.6, "from_the_nearest_Cu_site_A": 0.47, "Bader_charge_e": 0.75}, "emptiest_Cu_site_before_it_was_emptied": {"neighbours_A": {"Cu": [2.53, 2.53, 2.53, 2.53, 2.53, 2.53, 2.53, 2.53, 2.53, 2.53, 2.53, 2.53]}, "next_atom_beyond_those_A": 3.58, "Voronoi_volume_A3": 11.4}, "nearest_atom_to_that_site_now_A": 2.06, "Na_to_that_A": 2.06, "over_the_lowest_form_eV": {"r²SCAN": 0.0}}, {"form": "B", "Na": {"neighbours_A": {"Cu": [2.6, 2.6, 2.6, 2.6, 2.6, 2.61, 2.61, 2.61, 2.62, 2.62, 2.62, 2.62]}, "next_atom_beyond_those_A": 3.54, "Voronoi_volume_A3": 12.6, "from_the_nearest_Cu_site_A": 0.02, "Bader_charge_e": 0.74}, "emptiest_Cu_site_before_it_was_emptied": {"neighbours_A": {"Cu": [2.53, 2.53, 2.53, 2.53, 2.53, 2.53, 2.53, 2.53, 2.53, 2.53, 2.53, 2.53]}, "next_atom_beyond_those_A": 3.58, "Voronoi_volume_A3": 11.4}, "nearest_atom_to_that_site_now_A": 2.43, "Na_to_that_A": 4.36, "over_the_lowest_form_eV": {"r²SCAN": 0.34}}], "lowest_form_over_the_lowest_state_of_Na_here_eV": {"r²SCAN": 0.81, "PBEsol": 0.9, "RPBE": 0.67}, "main_hops": [{"hop": 1, "between_forms": ["A", "A"], "atoms_that_move_A": [["Na", 1.6]], "Na_at_the_top": {"neighbours_A": {"Cu": [2.44, 2.45, 2.45, 2.45, 2.82, 2.82, 2.82, 2.82]}, "next_atom_beyond_those_A": 3.3, "Voronoi_volume_A3": 15.6, "Bader_charge_e": 0.76}, "top_over_its_two_ends_eV": {"r²SCAN": [0.09, 0.09]}, "top_over_the_lowest_form_eV": {"r²SCAN": 0.09}}, {"hop": 2, "between_forms": ["A", "B"], "atoms_that_move_A": [["Cu", 2.41]], "Cu_at_the_top": {"neighbours_A": {"Cu": [2.33, 2.34, 2.34, 2.35]}, "next_atom_beyond_those_A": 2.72, "Voronoi_volume_A3": 14.3, "Bader_charge_e": 0.03}, "top_over_its_two_ends_eV": {"r²SCAN": [0.8, 0.46]}, "top_over_the_lowest_form_eV": {"r²SCAN": 0.8}}], "lowest_route_in_any_direction": {"hops_in_a_repeat": 7, "repeat_A": 2.53, "highest_hop": 2, "migration_barrier_eV": {"r²SCAN": 0.8, "PBEsol": 0.82, "RPBE": 0.69}}}, {"defect": "Na as an interstitial, or on a site beside an interstitial Cu atom", "not_calculated": "The learned potential put this defect's forms, and any routes that it found, over 1 eV above another's."}], "at_the_interface": [{"defect": "Na on a site", "searched": {"PET-MAD": {"starts": 20, "forms": 4}, "r²SCAN": {"forms": 3}}, "forms": [{"form": "A", "Na": {"height_A": -3.2, "neighbours_A": {"Cu": [2.55, 2.56, 2.59, 2.6, 2.61, 2.61, 2.61, 2.64, 2.64, 2.65, 2.67, 2.71]}, "next_atom_beyond_those_A": 3.37, "Voronoi_volume_A3": 12.7, "from_the_nearest_Cu_site_A": 0.07, "Bader_charge_e": 0.74}, "over_the_lowest_form_eV": {"r²SCAN": 0.0}}, {"form": "B", "Na": {"height_A": -3.21, "neighbours_A": {"Cu": [2.57, 2.57, 2.57, 2.62, 2.62, 2.63, 2.63, 2.63, 2.63, 2.63, 2.63, 2.63]}, "next_atom_beyond_those_A": 3.56, "Voronoi_volume_A3": 12.6, "from_the_nearest_Cu_site_A": 0.02, "Bader_charge_e": 0.74}, "over_the_lowest_form_eV": {"r²SCAN": 0.02}}], "lowest_form_over_the_lowest_state_of_Na_here_eV": {"r²SCAN": 0.0, "PBEsol": 0.0, "RPBE": 0.0}}, {"defect": "Na in place of Cu, with one Cu vacancy", "searched": {"PET-MAD": {"starts": 96, "forms": 52, "paths": 138}, "r²SCAN": {"forms": 17, "paths": 12, "further_tops_looked_at": 5}}, "forms": [{"form": "A", "Na": {"height_A": -2.89, "neighbours_A": {"Cu": [2.56, 2.57, 2.59, 2.6, 2.64, 2.66, 2.71, 2.75, 2.76, 2.79, 2.85, 2.93, 2.97, 2.98]}, "next_atom_beyond_those_A": 3.67, "Voronoi_volume_A3": 13.7, "from_the_nearest_Cu_site_A": 0.39, "Bader_charge_e": 0.75}, "emptiest_Cu_site_before_it_was_emptied": {"height_A": -1.12, "neighbours_A": {"Cu": [2.36, 2.36, 2.36, 2.57, 2.57, 2.57, 2.7, 2.7, 2.7], "Ta": [2.82, 2.82, 2.82]}, "next_atom_beyond_those_A": 3.6, "Voronoi_volume_A3": 12.3}, "nearest_atom_to_that_site_now_A": 1.49, "Na_to_that_A": 4.08, "host_atoms_well_off_their_sites": 3, "over_the_lowest_form_eV": {"r²SCAN": 0.0}}, {"form": "B", "Na": {"height_A": -2.89, "neighbours_A": {"Cu": [2.57, 2.58, 2.58, 2.6, 2.65, 2.67, 2.72, 2.73, 2.76, 2.81, 2.85, 2.92, 2.97, 2.98]}, "next_atom_beyond_those_A": 3.69, "Voronoi_volume_A3": 13.7, "from_the_nearest_Cu_site_A": 0.37, "Bader_charge_e": 0.75}, "emptiest_Cu_site_before_it_was_emptied": {"height_A": -1.16, "neighbours_A": {"Cu": [2.36, 2.48, 2.54, 2.54, 2.54, 2.55, 2.55, 2.61, 2.7], "Ta": [2.54]}, "next_atom_beyond_those_A": 3.12, "Voronoi_volume_A3": 12.6}, "nearest_atom_to_that_site_now_A": 1.43, "Na_to_that_A": 4.05, "host_atoms_well_off_their_sites": 8, "over_the_lowest_form_eV": {"r²SCAN": 0.03}}, {"form": "C", "Na": {"height_A": -2.58, "neighbours_A": {"Cu": [2.63, 2.65, 2.66, 2.66, 2.69, 2.7, 2.73, 2.76, 2.79, 2.81, 2.82, 3.0, 3.07, 3.07]}, "next_atom_beyond_those_A": 3.64, "Voronoi_volume_A3": 14.7, "from_the_nearest_Cu_site_A": 0.69, "Bader_charge_e": 0.76}, "emptiest_Cu_site_before_it_was_emptied": {"height_A": -1.16, "neighbours_A": {"Cu": [2.36, 2.48, 2.54, 2.54, 2.54, 2.55, 2.55, 2.61, 2.7], "Ta": [2.54]}, "next_atom_beyond_those_A": 3.12, "Voronoi_volume_A3": 12.6}, "nearest_atom_to_that_site_now_A": 1.27, "Na_to_that_A": 4.08, "host_atoms_well_off_their_sites": 6, "over_the_lowest_form_eV": {"r²SCAN": 0.07}}, {"form": "D", "Na": {"height_A": -3.22, "neighbours_A": {"Cu": [2.48, 2.56, 2.58, 2.59, 2.59, 2.59, 2.6, 2.63, 2.65, 2.66, 2.67, 2.91]}, "next_atom_beyond_those_A": 3.42, "Voronoi_volume_A3": 12.7, "from_the_nearest_Cu_site_A": 0.03, "Bader_charge_e": 0.74}, "emptiest_Cu_site_before_it_was_emptied": {"height_A": -1.12, "neighbours_A": {"Cu": [2.36, 2.36, 2.36, 2.57, 2.57, 2.57, 2.7, 2.7, 2.7], "Ta": [2.82, 2.82, 2.82]}, "next_atom_beyond_those_A": 3.6, "Voronoi_volume_A3": 12.3}, "nearest_atom_to_that_site_now_A": 1.51, "Na_to_that_A": 4.4, "host_atoms_well_off_their_sites": 3, "over_the_lowest_form_eV": {"r²SCAN": 0.5}}, {"form": "E", "Na": {"height_A": -3.21, "neighbours_A": {"Cu": [2.5, 2.52, 2.52, 2.57, 2.68, 2.69, 2.74, 2.8, 2.82, 2.83, 2.91, 3.05]}, "next_atom_beyond_those_A": 3.25, "Voronoi_volume_A3": 14.7, "from_the_nearest_Cu_site_A": 0.49, "Bader_charge_e": 0.75}, "emptiest_Cu_site_before_it_was_emptied": {"height_A": -3.24, "neighbours_A": {"Cu": [2.48, 2.49, 2.51, 2.52, 2.52, 2.53, 2.54, 2.54, 2.54, 2.57, 2.57, 2.61]}, "next_atom_beyond_those_A": 3.43, "Voronoi_volume_A3": 11.5}, "nearest_atom_to_that_site_now_A": 2.04, "Na_to_that_A": 2.04, "over_the_lowest_form_eV": {"r²SCAN": 0.57}}, {"form": "F", "Na": {"height_A": -3.2, "neighbours_A": {"Cu": [2.5, 2.52, 2.55, 2.59, 2.59, 2.64, 2.81, 2.83, 2.84, 2.84, 2.93]}, "next_atom_beyond_those_A": 3.15, "Voronoi_volume_A3": 14.8, "from_the_nearest_Cu_site_A": 0.43, "Bader_charge_e": 0.75}, "emptiest_Cu_site_before_it_was_emptied": {"height_A": -3.24, "neighbours_A": {"Cu": [2.48, 2.49, 2.51, 2.52, 2.52, 2.53, 2.54, 2.54, 2.54, 2.57, 2.57, 2.61]}, "next_atom_beyond_those_A": 3.43, "Voronoi_volume_A3": 11.5}, "nearest_atom_to_that_site_now_A": 2.12, "Na_to_that_A": 2.12, "over_the_lowest_form_eV": {"r²SCAN": 0.6}}, {"form": "G", "Na": {"height_A": -3.22, "neighbours_A": {"Cu": [2.5, 2.54, 2.54, 2.56, 2.57, 2.62, 2.73, 2.78, 2.8, 2.88, 2.91]}, "next_atom_beyond_those_A": 3.24, "Voronoi_volume_A3": 14.7, "from_the_nearest_Cu_site_A": 0.49, "Bader_charge_e": 0.75}, "emptiest_Cu_site_before_it_was_emptied": {"height_A": -3.24, "neighbours_A": {"Cu": [2.48, 2.49, 2.51, 2.52, 2.52, 2.53, 2.54, 2.54, 2.54, 2.57, 2.57, 2.61]}, "next_atom_beyond_those_A": 3.43, "Voronoi_volume_A3": 11.5}, "nearest_atom_to_that_site_now_A": 2.03, "Na_to_that_A": 2.03, "over_the_lowest_form_eV": {"r²SCAN": 0.64}}], "lowest_form_over_the_lowest_state_of_Na_here_eV": {"r²SCAN": 0.22, "PBEsol": 0.32, "RPBE": 0.15}, "main_hops": [{"hop": 1, "between_forms": ["E", "G"], "atoms_that_move_A": [["Na", 1.55]], "Na_at_the_top": {"height_A": -3.23, "neighbours_A": {"Cu": [2.43, 2.45, 2.45, 2.48, 2.68, 2.79, 2.88]}, "next_atom_beyond_those_A": 3.06, "Voronoi_volume_A3": 15.7, "Bader_charge_e": 0.76}, "top_over_its_two_ends_eV": {"r²SCAN": [0.15, 0.08]}, "top_over_the_lowest_form_eV": {"r²SCAN": 0.72}}, {"hop": 2, "between_forms": ["D", "F"], "atoms_that_move_A": [["Cu", 2.22], ["Cu", 1.48], ["Cu", 0.88], ["Cu", 0.81]], "Cu_at_the_top": {"height_A": -2.09, "neighbours_A": {"Cu": [2.35, 2.36, 2.39, 2.51, 2.53, 2.55, 2.61, 2.64], "Na": [2.75]}, "next_atom_beyond_those_A": 3.15, "Voronoi_volume_A3": 13.4, "Bader_charge_e": -0.06}, "top_over_its_two_ends_eV": {"r²SCAN": [0.47, 0.37]}, "top_over_the_lowest_form_eV": {"r²SCAN": 0.97}}], "lowest_route_along_[-101]": {"highest_hop": 2, "migration_barrier_eV": {"r²SCAN": 0.97, "PBEsol": 0.96, "RPBE": 0.78}}, "lowest_route_along_[1-21]": {"highest_hop": 2, "migration_barrier_eV": {"r²SCAN": 0.97, "PBEsol": 0.96, "RPBE": 0.78}}}, {"defect": "Na as an interstitial, or on a site beside an interstitial Cu atom", "no_result": "No form of it was relaxed at the interface in an otherwise unchanged host."}], "result": {"in the perfect crystal": {"carried_in_r²SCAN_by": "Na in place of Cu, with one Cu vacancy", "activation_energy_eV": {"r²SCAN": 1.61, "PBEsol": 1.72, "RPBE": 1.37}}, "along [-101]": {"carried_in_r²SCAN_by": "Na in place of Cu, with one Cu vacancy", "activation_energy_eV": {"r²SCAN": 1.19, "PBEsol": 1.28, "RPBE": 0.93}}, "along [1-21]": {"carried_in_r²SCAN_by": "Na in place of Cu, with one Cu vacancy", "activation_energy_eV": {"r²SCAN": 1.19, "PBEsol": 1.28, "RPBE": 0.93}}, "segregation_energy_eV_negative_if_bound": {"r²SCAN": -0.01, "PBEsol": -0.02, "RPBE": -0.1}, "easiest_top_over_the_lowest_state_in_the_perfect_crystal_eV": {"r²SCAN": 1.18, "PBEsol": 1.26, "RPBE": 0.83}, "easiest_direction_less_the_perfect_crystal_eV": {"r²SCAN": -0.42, "PBEsol": -0.44, "RPBE": -0.44}, "agreement": "The methods agree on the sign. In r²SCAN, PBEsol and RPBE the activation energy is lower along the interface. They span 0.02 eV, or 5% of the largest.", "with_the_segregation_energy_counted": {"about": "That difference plus the segregation energy is the change in the activation energy of the flux of Na, while it's dilute and in equilibrium with the perfect crystal. A strongly bound one soon fills its sites, and then gains less.", "easiest_direction_less_the_perfect_crystal_eV": {"r²SCAN": -0.43, "PBEsol": -0.47, "RPBE": -0.54}, "agreement": "The methods agree on the sign. In r²SCAN, PBEsol and RPBE that flux has a lower activation energy along the interface. They span 0.11 eV, or 20% of the largest."}, "log10_rates": {"about": "The common logarithm of (kT/h) exp(−E/kT), per second, with that activation energy as E. The prefactor is assumed, and entropies and correlation are left out, so it may be off by a few powers of ten.", "at_100_C": {"easiest direction": {"r²SCAN": -3.2, "PBEsol": -4.4, "RPBE": 0.3, "spread": 4.7}, "perfect crystal": {"r²SCAN": -8.9, "PBEsol": -10.3, "RPBE": -5.6, "spread": 4.7}}, "at_400_C": {"easiest direction": {"r²SCAN": 4.2, "PBEsol": 3.6, "RPBE": 6.2, "spread": 2.6}, "perfect crystal": {"r²SCAN": 1.1, "PBEsol": 0.3, "RPBE": 2.9, "spread": 2.6}}}}, "structures": {"of": "Na in place of Cu, with one Cu vacancy, at the interface, relaxed in r²SCAN", "cell_A": [[7.5849, 4.3791, 0.0], [-7.5849, 4.3791, 0.0], [0.0, 0.0, 25.7241]], "interface_at_z_A": 12.86, "symbols": "N N N Ta Ta Ta N N N Ta Ta Ta N N N Ta Ta Ta Cu Cu Cu Cu Cu Cu Cu Cu Cu Cu Cu Cu Ta Ta Ta N N N Ta Ta Ta N N N Ta Ta Ta Ta Ta Ta N N N Ta Ta Ta N N N Ta Ta Ta Ta Ta Ta N N N Ta Ta Ta N N N Ta Ta Ta Cu Cu Cu Cu Cu Cu Cu Cu Cu Cu Cu Cu Cu Cu Cu Cu Cu Cu Cu Cu Cu Cu Cu Cu Cu Cu Cu Cu Cu Cu Cu Cu Cu Cu Cu Cu Cu Cu Cu Cu Cu Cu Cu Cu Cu Cu Cu Cu Cu Cu Cu Cu Cu Cu Cu Cu Cu Cu Cu Cu Cu Cu Cu Cu Cu Cu Cu Cu Cu Cu Na", "lowest_form_A": [[2.48, 4.38, 21.23], [2.49, 1.46, 21.23], [-0.05, 2.93, 21.23], [1.62, 0.02, 22.7], [4.19, 1.46, 22.7], [1.63, 2.9, 22.7], [-0.05, 8.76, 21.23], [-0.04, 5.84, 21.23], [-2.58, 7.31, 21.23], [-0.9, 4.4, 22.7], [1.66, 5.84, 22.7], [-0.9, 7.28, 22.7], [5.01, 8.76, 21.23], [5.01, 5.84, 21.23], [2.48, 7.31, 21.23], [4.15, 4.4, 22.7], [6.72, 5.84, 22.7], [4.15, 7.28, 22.7], [0.8, 1.46, 24.98], [-0.38, 3.5, 25.01], [2.15, 3.8, 25.01], [3.15, 1.46, 25.01], [-1.73, 5.84, 24.98], [-2.91, 7.88, 25.01], [-0.38, 8.18, 25.01], [0.62, 5.84, 25.01], [3.32, 5.84, 24.98], [2.14, 7.88, 25.01], [4.68, 8.18, 25.01], [5.68, 5.84, 25.01], [1.63, -0.04, 13.97], [4.2, 1.45, 14.04], [1.66, 2.9, 13.94], [2.48, 4.37, 15.49], [2.48, 1.44, 15.45], [-0.04, 2.92, 15.45], [1.64, -0.0, 16.89], [4.16, 1.46, 16.91], [1.64, 2.91, 16.89], [5.01, -0.0, 18.36], [2.48, 1.46, 18.35], [-0.04, 2.92, 18.35], [1.64, 0.0, 19.8], [4.16, 1.46, 19.8], [1.64, 2.92, 19.8], [-0.89, 4.4, 14.02], [1.65, 5.84, 14.06], [-0.9, 7.28, 14.03], [-0.06, 8.76, 15.46], [-0.04, 5.84, 15.5], [-2.58, 7.3, 15.5], [-0.89, 4.37, 16.91], [1.64, 5.83, 16.92], [-0.89, 7.3, 16.91], [2.48, 4.37, 18.36], [-0.05, 5.84, 18.36], [-2.58, 7.3, 18.36], [-0.89, 4.38, 19.8], [1.64, 5.84, 19.81], [-0.89, 7.3, 19.8], [4.16, 4.38, 14.05], [6.67, 5.85, 13.96], [4.16, 7.28, 14.04], [5.01, 8.75, 15.5], [5.01, 5.84, 15.49], [2.48, 7.3, 15.5], [4.17, 4.38, 16.92], [6.7, 5.84, 16.89], [4.17, 7.3, 16.92], [7.54, 4.38, 18.35], [5.01, 5.84, 18.36], [2.48, 7.3, 18.36], [4.17, 4.38, 19.81], [6.7, 5.84, 19.8], [4.17, 7.3, 19.81], [2.03, 0.72, 1.38], [0.83, 2.93, 1.38], [3.32, 2.94, 1.36], [4.57, 0.79, 1.37], [3.32, 0.03, 3.44], [2.06, 2.22, 3.45], [-0.47, 2.23, 3.45], [0.78, 0.04, 3.45], [0.79, 1.51, 5.55], [-0.48, 3.7, 5.51], [2.04, 3.7, 5.52], [3.32, 1.5, 5.51], [2.06, 0.78, 7.62], [0.77, 3.0, 7.62], [3.33, 2.99, 7.56], [4.58, 0.78, 7.56], [3.37, -0.03, 9.64], [-0.59, 2.22, 9.81], [0.78, 0.01, 9.76], [2.38, 4.67, 11.84], [3.13, 0.86, 11.85], [0.69, 1.31, 11.86], [0.06, 3.66, 11.77], [-0.5, 5.1, 1.37], [-1.7, 7.31, 1.37], [0.79, 7.32, 1.36], [2.04, 5.17, 1.37], [0.79, 4.42, 3.44], [-0.47, 6.6, 3.44], [-3.0, 6.61, 3.43], [-1.74, 4.41, 3.44], [-1.74, 5.89, 5.49], [-3.0, 8.08, 5.48], [-0.47, 8.09, 5.51], [0.79, 5.9, 5.5], [-0.48, 5.19, 7.55], [-1.74, 7.37, 7.53], [0.79, 7.37, 7.58], [2.06, 5.16, 7.57], [0.77, 4.6, 9.66], [-0.53, 6.7, 9.62], [-2.95, 6.57, 9.58], [-1.67, 4.44, 9.61], [-0.88, 8.34, 11.72], [0.51, 6.27, 11.78], [-1.78, 5.82, 11.73], [-3.34, 7.54, 11.78], [4.56, 5.1, 1.37], [3.36, 7.31, 1.37], [5.85, 7.32, 1.36], [7.1, 5.17, 1.37], [5.85, 4.41, 3.43], [4.59, 6.59, 3.44], [2.06, 6.61, 3.43], [3.3, 4.41, 3.43], [3.32, 5.88, 5.49], [2.06, 8.08, 5.5], [4.59, 8.07, 5.5], [5.86, 5.88, 5.51], [4.58, 5.18, 7.53], [3.31, 7.34, 7.55], [5.85, 7.35, 7.58], [7.13, 5.18, 7.64], [5.78, 4.45, 9.6], [4.56, 6.67, 9.63], [2.03, 6.64, 9.63], [3.39, 4.54, 9.63], [5.16, 7.96, 11.76], [4.82, 5.59, 11.82], [2.75, 7.21, 11.85], [2.07, 2.38, 9.97]], "top_of_the_easiest_route_A": [[2.48, 4.38, 21.23], [2.49, 1.46, 21.23], [-0.05, 2.93, 21.23], [1.62, 0.02, 22.7], [4.19, 1.46, 22.7], [1.63, 2.9, 22.7], [-0.05, 8.76, 21.23], [-0.04, 5.84, 21.23], [-2.58, 7.31, 21.23], [-0.9, 4.4, 22.7], [1.66, 5.84, 22.7], [-0.9, 7.28, 22.7], [5.01, 8.76, 21.23], [5.01, 5.84, 21.23], [2.48, 7.31, 21.23], [4.15, 4.4, 22.7], [6.72, 5.84, 22.7], [4.15, 7.28, 22.7], [0.8, 1.46, 24.98], [-0.38, 3.5, 25.01], [2.15, 3.8, 25.01], [3.15, 1.46, 25.01], [-1.73, 5.84, 24.98], [-2.91, 7.88, 25.01], [-0.38, 8.18, 25.01], [0.62, 5.84, 25.01], [3.32, 5.84, 24.98], [2.14, 7.88, 25.01], [4.68, 8.18, 25.01], [5.68, 5.84, 25.01], [1.64, 0.03, 14.01], [4.2, 1.44, 14.07], [1.64, 2.91, 14.05], [2.5, 4.38, 15.47], [2.49, 1.46, 15.5], [-0.04, 2.93, 15.5], [1.65, 0.0, 16.91], [4.18, 1.46, 16.92], [1.65, 2.92, 16.92], [5.02, 0.0, 18.36], [2.49, 1.46, 18.36], [-0.04, 2.92, 18.36], [1.64, 0.0, 19.81], [4.17, 1.46, 19.81], [1.64, 2.92, 19.81], [-0.88, 4.41, 14.01], [1.65, 5.85, 14.04], [-0.87, 7.3, 14.07], [-0.04, 8.77, 15.5], [-0.03, 5.84, 15.51], [-2.57, 7.31, 15.49], [-0.88, 4.38, 16.92], [1.65, 5.84, 16.91], [-0.88, 7.3, 16.92], [2.49, 4.38, 18.36], [-0.04, 5.84, 18.36], [-2.57, 7.31, 18.36], [-0.89, 4.38, 19.81], [1.64, 5.84, 19.81], [-0.89, 7.3, 19.81], [4.17, 4.36, 13.9], [6.72, 5.84, 14.03], [4.19, 7.29, 14.0], [5.02, 8.76, 15.5], [5.02, 5.83, 15.45], [2.5, 7.31, 15.48], [4.17, 4.38, 16.89], [6.7, 5.84, 16.91], [4.18, 7.3, 16.9], [7.54, 4.38, 18.36], [5.01, 5.84, 18.35], [2.49, 7.3, 18.36], [4.17, 4.38, 19.8], [6.7, 5.84, 19.81], [4.17, 7.3, 19.8], [2.01, 0.7, 1.36], [0.81, 2.92, 1.36], [3.3, 2.92, 1.35], [4.54, 0.77, 1.36], [3.27, -0.01, 3.41], [2.01, 2.19, 3.41], [-0.52, 2.2, 3.42], [0.75, -0.0, 3.42], [0.73, 1.46, 5.46], [-0.57, 3.66, 5.46], [1.98, 3.65, 5.48], [3.26, 1.45, 5.44], [1.98, 0.72, 7.49], [0.65, 2.95, 7.49], [3.3, 2.92, 7.43], [4.5, 0.74, 7.51], [3.29, -0.01, 9.54], [-0.66, 2.16, 9.61], [0.74, 0.04, 9.59], [1.68, 4.17, 11.86], [3.02, 1.96, 11.88], [0.68, 1.68, 11.79], [-0.72, 3.51, 11.64], [-0.52, 5.08, 1.36], [-1.71, 7.29, 1.36], [0.78, 7.3, 1.36], [2.02, 5.14, 1.37], [0.74, 4.38, 3.43], [-0.5, 6.56, 3.43], [-3.04, 6.58, 3.41], [-1.8, 4.38, 3.41], [-1.79, 5.84, 5.47], [-3.03, 8.04, 5.47], [-0.51, 8.02, 5.49], [0.74, 5.83, 5.51], [-0.56, 5.12, 7.56], [-1.79, 7.31, 7.55], [0.73, 7.28, 7.58], [1.98, 5.06, 7.65], [0.54, 4.52, 9.69], [-0.58, 6.66, 9.67], [-3.01, 6.53, 9.58], [-1.86, 4.36, 9.59], [-0.36, 8.4, 11.79], [0.08, 5.96, 11.88], [-2.25, 6.92, 11.85], [4.54, 5.08, 1.37], [3.34, 7.29, 1.37], [5.82, 7.3, 1.36], [7.08, 5.15, 1.36], [5.82, 4.38, 3.42], [4.54, 6.55, 3.44], [2.02, 6.56, 3.44], [3.27, 4.38, 3.44], [3.26, 5.82, 5.54], [2.0, 8.01, 5.48], [4.51, 8.02, 5.48], [5.79, 5.84, 5.5], [4.5, 5.08, 7.63], [3.22, 7.27, 7.57], [5.73, 7.29, 7.56], [7.05, 5.11, 7.55], [5.84, 4.38, 9.66], [4.4, 6.52, 9.68], [1.93, 6.53, 9.71], [3.77, 4.21, 10.77], [4.6, 8.76, 11.8], [5.45, 5.83, 11.78], [3.06, 6.22, 11.85], [2.12, 8.32, 11.57], [2.01, 2.45, 9.61]]}, "run_times": ["search for forms and paths on the learned potential PET-MAD, 33 runs (107 to 148 atoms): 1 to 2,418 s each on 8 vCPUs (AMD EPYC, Intel Xeon).", "search for forms and paths on the learned potential PET-MAD, 3 runs (146 to 148 atoms): 2 to 2,507 s each on 16 vCPUs (AMD EPYC, Intel Xeon).", "force constants on the learned potential PET-MAD, from which DFT's optimiser starts, 25 runs (146 to 148 atoms): 43 to 297 s each on 8 vCPUs (AMD EPYC, Intel Xeon).", "r²SCAN relaxations of forms, paths and saddles in the DFT code, 36 runs (146 to 148 atoms): 12 to 162 s each on one H100.", "r²SCAN single point, with a search for lower electronic states, in the DFT code, 17 runs (107 to 147 atoms): 37 to 88 s each on one H100.", "PBEsol stresses of the perfect crystal, for its lattice, in the DFT code (1 atoms): 4 s on 16 vCPUs (AMD EPYC).", "PBEsol single point, with a search for lower electronic states, in the DFT code, 9 runs (107 to 147 atoms): 24 to 45 s each on one H100.", "RPBE stresses of the perfect crystal, for its lattice, in the DFT code (1 atoms): 5 s on 16 vCPUs (AMD EPYC).", "RPBE single point, with a search for lower electronic states, in the DFT code, 9 runs (107 to 147 atoms): 26 to 46 s each on one H100.", "r²SCAN single point, with a search for lower electronic states, in the DFT code (147 atoms): 59 s on one H200.", "PBEsol single point, with a search for lower electronic states, in the DFT code (147 atoms): 34 s on one H200.", "RPBE single point, with a search for lower electronic states, in the DFT code (147 atoms): 35 s on one H200.", "r²SCAN relaxations of forms, paths and saddles in the DFT code, 5 runs (107 to 108 atoms): 197 to 404 s each on 8 vCPUs (AMD EPYC 9755)."]}